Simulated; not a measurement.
{"formula": "TeSe2O6", "space_group": "R3", "property": "large polarons", "method": {"name": "r²SCAN+rVV10, by Fröhlich's model and Feynman's solution of it, from the band masses, the Born charges and the vibrations at Γ, with the response to a field in r²SCAN", "program": "dft", "known_error": "In our tests on six simple semiconductors and halides, the electrons' coupling lay within 20% of the value that follows from measurements in five (listed by Devreese, arXiv:cond-mat/0004497) and was half of it in CuCl (whose measured phonon we took from memory), and holes, edges of d or f bands and compounds of Pb, Bi or Po weren't tested."}, "notes": ["Spin–orbit coupling is left out. Where an edge is made of the levels of Te or Se, other than s levels, it can change that carrier's mass severalfold, and the other values change with the mass.", "Masses are in electron masses, at the polar phonons' energy from each band edge, and α is the Fröhlich coupling. The model leaves out short-range forces, which can trap a carrier whatever its α.", "Here k is in the reciprocal vectors of the cell that is given.", "The remaining notes are on the crystal's structure and ground state.", "The gap in r²SCAN+rVV10 is typically 20 to 30% too narrow, by our tests.", "With spin–orbit coupling a gap in r²SCAN+rVV10 is usually too narrow, so it needn't be nearer the real one than the gap without."], "caution": "Some of these results are doubtful; see the notes after them.", "values": {"electron_frohlich_coupling": null, "electron_polaron_binding_meV": null, "electron_polaron_mass_m_e": null, "hole_frohlich_coupling": null, "hole_polaron_binding_meV": null, "hole_polaron_mass_m_e": null, "mean_longitudinal_polar_phonon_meV": null}, "structure": {"cell": {"a": 5.047, "c": 18.81}, "sites": [["Te", "3a", 0, 0, 0], ["Se", "3a", 0, 0, 0.2242], ["Se", "3a", 0, 0, 0.4431], ["O", "9b", 0.0334, 0.6808, 0.9293], ["O", "9b", 0.0342, 0.3524, 0.0712]], "relaxed_in": "r²SCAN+rVV10", "starting_structure": "a calculated one from the Alexandria database"}, "ground_state": {"method": "r²SCAN+rVV10", "program": "dft", "energy_above_hull_meV_per_atom": 113, "magnetic_order": "none"}, "notes_on_the_results": {"notes": ["A vibration at Γ is imaginary, at 154i cm⁻¹, so the crystal would distort. That vibration's kinetic energy is 76% O, 14% Se and 10% Te.", "ε∞ is 4.92. What follows is for the undistorted crystal, and leaves out any vibration that stays imaginary with the long wave's own field. By the others, 1/ε∞ − 1/ε₀, as a mean over directions, is 0.183. The longitudinal polar modes that screen most lie between 24 and 98 meV. One mean stands for them only roughly. Of all this, only ε∞ counts as a value.", "Electrons, at a point near k = (0, 0, 0.27): the conductivity mass is 0.61, and α uses ⟨√m⟩² = 0.64. Summed over the polar modes, α is 2.42, and with a mean phonon of 54 meV the length √(ħ/2mω) is 10.5 Å. The polaron is bound by 134 meV, and its mass is 1.0. None of these numbers for the electrons counts as a value, since the crystal would distort.", "Holes, at Γ: the conductivity mass is 0.55, and α uses ⟨√m⟩² = 0.60. Summed over the polar modes, α is 2.34, and with a mean phonon of 53 meV the length √(ħ/2mω) is 10.9 Å. The polaron is bound by 129 meV, and its mass is 0.93. With the band's anisotropy, the coupling is taken to add to the polaron's mass as α = 2.60 would in a round band. By direction and band, the masses run from about 0.42 to 1.5 or more, so one mass stands for them only roughly. None of these numbers for the holes counts as a value, since the crystal would distort.", "The remaining notes are on the crystal's structure and ground state.", "Another structure of this formula, one from OQMD in space group P2_1/c, whose strongest bonds, judged by their lengths, form a three-dimensional network, lies 34 meV per atom below the crystal."]}, "run_times": {"this_property": ["r²SCAN+rVV10 finite-difference Γ-point phonons with their ground state (9 atoms, 128 k-points): 54 s on 16 vCPUs (AMD EPYC).", "r²SCAN DFPT permittivity and Born charges with their ground state (9 atoms, 128 k-points, further k-points of its own for the field's response): 14 s on 16 vCPUs (AMD EPYC).", "r²SCAN+rVV10 single point with band energies (9 atoms, 81 k-points, bands at 134 k-points): 9 s on 16 vCPUs (AMD EPYC).", "r²SCAN+rVV10 single point with band energies, 2 runs (9 atoms, 81 k-points): 7 s (bands at 1 k-point) and 14 s (bands at 77 k-points) on 4 vCPUs (AMD EPYC).", "Together these used 22 vCPU-minutes."]}}